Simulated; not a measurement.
{"formula": "Na3Mn(CO3)(PO4)", "space_group": "P2_1/m", "property": "electronic permittivity and Born charges", "method": {"name": "HSE06 perturbation theory, with the ions held, on the structure from r²SCAN+U (U = 1.7 eV on Mn), in its magnetic order and averaged over that order's domains", "program": "dft", "known_error": "In our tests of HSE06 on 15 magnetic insulators, beside four in which it gave no value or didn't finish, the electronic permittivity was typically 6% from the measured one, and no crystal's mean error was much over 10%, except in two compounds of Eu, whose values were 20 and 51% too high."}, "notes": ["The indices and the reflectance, at normal incidence, hold well below the gap and above the vibrations, and the polarisability is by Clausius and Mossotti's relation. A single permittivity is a mean over directions, and the single index and the reflectance follow from the mean electronic permittivity. The principal indices are listed lowest first, and the birefringence is their spread.", "Tensors have x along a and y in the plane of a and b, and a Born tensor is that of the atom at its site's listed position, with a row for each direction of the field. An element's sites are numbered in the structure's order.", "The structure's stability wasn't tested in HSE06.", "The remaining notes are on the crystal's structure and ground state.", "In our tests on oxides of divalent Mn or Ni, the gap in r²SCAN with a U was mostly too narrow, by up to 1.8 eV.", "r²SCAN+U can choose the wrong magnetic order, or give one to a crystal that really has none."], "structure": {"cell": {"a": 5.116, "b": 6.726, "c": 8.972, "beta": 90.33}, "sites": [["Na", "2e", 0.2394, 0.25, 0.4174], ["Na", "4f", 0.247, 0.5005, 0.7579], ["Mn", "2e", 0.7771, 0.25, 0.8626], ["C", "2e", 0.7371, 0.25, 0.5611], ["P", "2e", 0.3004, 0.25, 0.0897], ["O", "2e", 0.1779, 0.25, 0.9326], ["O", "2e", 0.5301, 0.25, 0.6427], ["O", "2e", 0.6019, 0.25, 0.0728], ["O", "2e", 0.7176, 0.25, 0.4183], ["O", "2e", 0.9639, 0.25, 0.6246], ["O", "4f", 0.2186, 0.0661, 0.1813]], "relaxed_in": "r²SCAN+U (U = 1.7 eV on Mn)", "starting_structure": "a measured one from the Crystallography Open Database"}, "values": {"electronic_permittivity": 2.43, "refractive_index": 1.56, "principal_refractive_indices": [1.529, 1.566, 1.586], "birefringence": 0.057, "reflectance_below_the_gap": 0.048, "electronic_polarisability_Å3_per_formula_unit": 11.9, "electronic_permittivity_tensor": [[2.45, 0, 0], [0, 2.34, 0], [0, 0, 2.52]], "born_charges_e": [{"site": "Na1", "mean": 1.08, "tensor": [[1.11, 0, -0.02], [0, 0.99, 0], [0.01, 0, 1.16]]}, {"site": "Na2", "mean": 1.13, "tensor": [[1.19, 0.03, 0.03], [0.02, 1.08, 0.01], [-0.02, -0.04, 1.13]]}, {"site": "Mn", "mean": 2.33, "tensor": [[2.07, 0, -0.11], [0, 2.51, 0], [0.1, 0, 2.4]]}, {"site": "C", "mean": 2.05, "tensor": [[2.61, 0, 0.02], [0, 0.29, 0], [0.02, 0, 3.24]]}, {"site": "P", "mean": 3.3, "tensor": [[3.26, 0, 0.21], [0, 3.5, 0], [-0.28, 0, 3.14]]}, {"site": "O1", "mean": -1.67, "tensor": [[-1.88, 0, -0.64], [0, -1.17, 0], [-0.5, 0, -1.96]]}, {"site": "O2", "mean": -1.45, "tensor": [[-1.84, 0, 0.4], [0, -0.77, 0], [0.47, 0, -1.75]]}, {"site": "O3", "mean": -1.64, "tensor": [[-2.29, 0, 0.3], [0, -1.18, 0], [0.38, 0, -1.46]]}, {"site": "O4", "mean": -1.45, "tensor": [[-1.04, 0, -0.11], [0, -0.75, 0], [-0.1, 0, -2.55]]}, {"site": "O5", "mean": -1.45, "tensor": [[-1.97, 0, -0.36], [0, -0.75, 0], [-0.42, 0, -1.62]]}, {"site": "O6", "mean": -1.68, "tensor": [[-1.21, -0.21, 0.12], [-0.25, -2.41, 0.4], [0.18, 0.42, -1.43]]}]}, "measured": ["Measured: refractive index 1.563 (sidorenkite, at 589 nm)."], "ground_state": {"method": "r²SCAN+U", "program": "dft", "energy_above_hull_meV_per_atom": 0, "magnetic_order": "antiferromagnetic"}, "run_times": {"this_property": ["HSE06 single point (52 atoms, 8 k-points, spin-polarised): 68 s on 16 vCPUs (Intel Xeon).", "HSE06 DFPT permittivity and Born charges with their ground state (52 atoms, 8 k-points, further k-points of its own for the field's response, spin-polarised): 18 min on 32 vCPUs (Intel Xeon).", "Together these used 9.8 vCPU-hours."]}}